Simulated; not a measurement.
{"formula": "Sr2ZnS3", "space_group": "Pnma", "property": "point defect", "of": {"defect": "Zn vacancy"}, "method": {"name": "HSE06 supercell at one k-point, with the atoms held where r²SCAN left them after a search in PBEsol, and corrected for its size", "program": "VASP 6.6.1, with our DFT code for the band gap and the permittivities, and pydefect 0.10.1 for the correction", "known_error": "This sort of defect wasn't checked systematically, but donors' levels deeper than 0.1 eV were 0.3 eV from measured ones on average, and anion vacancies' 0.5 eV; it binds localised holes less deeply than our study in r²SCAN, by up to 2 eV in the widest gaps."}, "notes": ["Charges from +2 to −2 were calculated, in a supercell of 96 atoms whose images lie 11.8 Å apart. There, at one mean-value k-point, away from Γ, VASP relaxed 27 defect structures with PBEsol, and then, with r²SCAN, the best at each charge that the defect held. A relaxation stops, often at its first step in the second functional, once it is predicted to gain under 4 meV more in the first or 8 meV in the second, and that gain is counted. One that runs out of steps may have up to 50 meV left. The size correction (after Kumagai and Oba) uses a static permittivity of 11.5 to 12.2 by axis.", "VASP then ran HSE06 on six of the defect's structures and on the perfect cell, with the atoms held. Those are the states that were stable in r²SCAN or might become so, and the hybrid hasn't tested any other charge. The valence-band top is the perfect cell's highest level, moved by r²SCAN's step from its k-point to the true top, and the gap of 3.4 eV is HSE06's by our DFT code.", "At a charge of 0 or above, the vacancy's holes can bond the anions around it in many ways. So further starting structures brought those anions together, or moved one towards the empty site. The most promising new structures, if any, were also relaxed in r²SCAN, and count where it finds them clearly lower. A still lower one isn't ruled out.", "Only the nearest neighbours are listed, so longer bonds may be left out.", "The remaining notes are on the crystal's structure and ground state.", "The gap in r²SCAN is typically 20 to 30% too narrow, by our tests."], "caution": "Some of these results are doubtful; see the notes after them.", "structure": {"cell": {"a": 8.481, "b": 4.072, "c": 16.438}, "sites": [["Sr", "4c", 0.0804, 0.25, 0.2149], ["Sr", "4c", 0.2424, 0.25, 0.9579], ["Zn", "4c", 0.128, 0.25, 0.6338], ["S", "4c", 0.0061, 0.25, 0.4006], ["S", "4c", 0.1812, 0.25, 0.7737], ["S", "4c", 0.3737, 0.25, 0.5719]], "relaxed_in": "r²SCAN", "starting_structure": "a calculated one from the Materials Project"}, "values": {"host_band_gap_eV": 3.38, "stable_charges": [2, 0, -2], "transition_levels": [{"charges": "+2/0", "above_valence_band_eV": 0.65, "below_conduction_band_eV": 2.72}, {"charges": "0/-2", "above_valence_band_eV": 1.26, "below_conduction_band_eV": 2.12}]}, "ground_state": {"method": "r²SCAN", "program": "our DFT code", "energy_above_hull_meV_per_atom": 36, "magnetic_order": "none"}, "notes_on_the_results": {"notes": ["As the Fermi level rises through the gap, the defect's charge goes from +2 to 0, then −2. (+2/0) lies 0.65 eV above the valence-band top and 2.72 eV below the conduction-band bottom. It takes more than one electron at once (negative U), and there the charge +1 lies 0.77 eV higher. (0/−2) lies 1.26 eV above the valence-band top and 2.12 eV below the conduction-band bottom. It takes more than one electron at once (negative U), and there the charge −1 lies 0.43 eV higher.", "Counting from the valence-band top, the study from r²SCAN's energies, in the same gap, has (+2/0) at 0.62 eV; (0/−1) at 1.16 eV; (−1/−2) at 1.18 eV. That study's energy at a charge of −1 isn't plain r²SCAN's, whose self-interaction tends to spread a carrier. The trapped hole's energy is taken from its orbital, as calculated in the same structure without that carrier.", "At a charge of −2, its 4 nearest S (at first 2.32 to 2.40 Å away) move about 0.15 Å outwards. At a charge of 0, its 4 nearest S (at first 2.32 to 2.40 Å away) move by up to 0.3 Å outwards and 0.8 Å inwards, and two S have formed a bond of 2.12 Å. At a charge of +2, one S atom nearby moves 2.0 Å, into the empty site, and then has 2 S at 2.07 Å.", "With self-interaction taken out, the study in r²SCAN traps a hole 1.18 eV from the valence-band top, at a charge of −1. Methods can differ by half an eV or more on such a carrier, even on one structure.", "HSE06 often makes so wide a gap too narrow, by a few tenths of an eV or, in the widest, by over 2 eV, so levels may lie further from one edge or both than is given, and one just inside the true gap may be missed."]}, "run_times": {"this_property": ["Our DFT code, r²SCAN single point (24 atoms, 16 k-points): 11 s on 4 vCPUs (AMD EPYC 9R45).", "Our DFT code, HSE06 single point (24 atoms, 24 k-points): 1.8 min on 32 vCPUs (AMD EPYC).", "Our DFT code, r²SCAN single point with band energies (24 atoms, 32 k-points, bands at 4 k-points): 33 s on 4 vCPUs (AMD EPYC).", "Our DFT code, r²SCAN DFPT Γ-point phonons, permittivity and Born charges with their ground state (24 atoms, 30 k-points, further k-points of its own for the field's response): 2.3 min on 16 vCPUs (AMD EPYC).", "pydefect, finite-size charge corrections, 35 runs: 2 to 5 s each on 4 vCPUs, summing to 96 s.", "Its runs, timed or not, include those on the perfect crystal, and the semilocal search for the defect's structures."]}}